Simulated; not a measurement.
{"formula": "Li3MnTeO6", "space_group": "C2", "property": "magnetic ground state among collinear orders", "method": {"name": "r²SCAN+U (U = 1.7 eV on Mn)", "program": "dft", "known_error": "On oxides and halides with a U in our tests, it told rightly whether a magnet has a net moment or is an antiferromagnet in 158 of 184, missed measured ordered moments by 0.3 μB on average, and gave an order to 10 of 11 that really have none. Its competing phases and elements may have used any of our builds. Put on one zero, their energies agreed within 0.13 meV per atom in nine of ten, but about one magnetic run in fifty ended in another state."}, "notes": ["The moments are spins alone, and a site's is that within a sphere whose radius is about 0.4 of its atom's shortest bond.", "A label such as O2 counts that element's sites, in the structure's order.", "The values with spin–orbit coupling rest on a further run, with no atom moved and the spins started along c. All the others leave it out.", "In our tests on oxides, the gap in r²SCAN with a U missed measured ones by 0.5 eV on average, and was about as often too wide as too narrow."], "caution": "Some of these results are doubtful; see the notes after them.", "values": {"magnetic_order": "antiferromagnetic", "kind_of_order_is_decided_in_this_method": true, "net_moment_μB_per_formula_unit": 0.0, "site_moments_μB": {"Mn": [3.33, -3.33], "O2": [0.06, -0.06]}, "with_spin_orbit": {"sizes_of_spin_moments_μB": {"Mn": 3.33}}, "without_it_on_the_same_k_points": {"sizes_of_spin_moments_μB": {"Mn": 3.33}}, "list_of_orders": [{"order": "the ground state's order (spins opposed in all of the Mn–Mn pairs at 5.08 Å and all at 5.26 Å)", "energy_meV_per_magnetic_atom": -2.1}, {"order": "spins opposed in all of the Mn–Mn pairs at 5.08 Å and none at 5.26 Å", "energy_meV_per_magnetic_atom": -1.8}, {"order": "spins opposed in half of the Mn–Mn pairs at 5.08 Å and none at 5.26 Å", "energy_meV_per_magnetic_atom": -1.6}, {"order": "spins opposed in half of the Mn–Mn pairs at 5.08 Å and all at 5.26 Å", "energy_meV_per_magnetic_atom": -1.2}, {"order": "parallel spins", "energy_meV_per_magnetic_atom": 0}]}, "structure": {"cell": {"a": 5.421, "b": 8.6, "c": 5.264, "beta": 113.22}, "sites": [["Li", "2a", 0, 0, 0], ["Li", "2a", 0, 0.3803, 0], ["Li", "2b", 0, 0.8524, 0.5], ["Mn", "2b", 0, 0.5271, 0.5], ["Te", "2b", 0, 0.1833, 0.5], ["O", "4c", 0.2011, 0.3587, 0.7273], ["O", "4c", 0.2227, 0.0289, 0.736], ["O", "4c", 0.2335, 0.183, 0.2997]], "relaxed_in": "r²SCAN+U (U = 1.7 eV on Mn)", "starting_structure": "a calculated one from the Open Quantum Materials Database"}, "ground_state": {"method": "r²SCAN+U", "program": "dft", "energy_above_hull_meV_per_atom": 18}, "notes_on_the_results": {"notes": ["By their coarse meshes of k-points, the list's energies can be several meV off.", "Spins are opposed in all of the Mn–Mn pairs at 5.08 Å and in all at 5.26 Å.", "This is the lowest state found from six collinear starts. The list's distances and energies, per Mn, are from rougher runs with fewer k-points, on the structure relaxed from parallel spins. With the full k-points, and relaxed only where that promised a gain, this state lies 2.1 meV per Mn below parallel spins. Relaxing this order promised next to no gain, so its structure is the one to which the parallel start relaxed. The list leaves out further states, from −0.2 up.", "The electrons with a U may settle in several states, and this is the lowest that a search found in this cell."]}}